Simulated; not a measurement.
{"formula": "Ni9O10", "space_group": "P-1", "property": "band gap", "method": {"name": "HSE06, without phonons or spin–orbit coupling", "program": "dft", "known_error": "In our tests on 44 magnetic insulators of 3d metals, HSE06 missed the measured gap, mostly an edge of absorption, by 0.7 eV on average, and was usually too wide."}, "notes": ["Whether the gap is direct is judged in the zone of the magnetic cell, which is twice as large as the crystal's primitive cell and folds its bands.", "HSE06 can hold up moments and open a false gap in a compound that is really a metal, as many with one d electron or a mixed valence are.", "The remaining notes are on the crystal's structure and ground state.", "r²SCAN+U can choose the wrong magnetic order, or give one to a crystal that really has none."], "values": {"band_gap_eV": 1.84, "gap_type": "indirect", "least_direct_gap_eV": 2.0, "sizes_of_the_largest_moments_within_atomic_spheres_μB": {"Ni": 1.68}}, "structure": {"cell": {"a": 5.072, "b": 5.848, "c": 6.625, "alpha": 102.81, "beta": 98.16, "gamma": 106.9}, "sites": [["Ni", "1a", 0, 0, 0], ["Ni", "2i", 0.1989, 0.8934, 0.392], ["Ni", "2i", 0.2031, 0.4035, 0.3935], ["Ni", "2i", 0.39, 0.7949, 0.7991], ["Ni", "2i", 0.4024, 0.3036, 0.8047], ["O", "2i", 0.1105, 0.9421, 0.7017], ["O", "2i", 0.1192, 0.4616, 0.6889], ["O", "2i", 0.3277, 0.8868, 0.1137], ["O", "2i", 0.3316, 0.3349, 0.1085], ["O", "2i", 0.4974, 0.2462, 0.5053]], "relaxed_in": "r²SCAN+U (U = 2.4 eV on Ni)", "starting_structure": "a calculated one from the Materials Project"}, "ground_state": {"method": "r²SCAN+U", "program": "dft", "energy_above_hull_meV_per_atom": 42, "band_gap_eV": 0.57, "magnetic_order": "antiferromagnetic"}, "run_times": {"this_property": ["HSE06 single point with band energies (38 atoms, 24 k-points, bands at 3 k-points, spin-polarised): 1.9 min on 32 vCPUs (AMD EPYC)."]}}